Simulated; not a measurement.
{"formula": "In", "space_group": "I4/mmm", "property": "dilute substitutional solute", "of": {"solute": "Hf"}, "method": {"name": "r²SCAN supercell, relaxed in a fixed cell and corrected for its strain", "program": "dft", "known_error": "In pure non-magnetic metals, plain r²SCAN missed 22 measured heats of solution by 0.13 eV on average and up to 0.5, 32 changes of volume by 0.6 Å³ and up to 3.8, with transition metals' the worst, and 18 bindings with a vacancy by 0.07 eV and up to 0.2, and all three heats at saturation were 0.3 to 0.7 eV too high."}, "notes": ["One atom of Hf took the place of one of In in a supercell of 48 atoms that repeats every 9.3 Å, and the atoms were relaxed in the fixed cell.", "No site between the atoms was calculated. Each relaxation kept its starting symmetry, so a lower form with less would have been missed. Zero-point motion and the entropy of vibrations are left out."], "caution": "Some of these results are doubtful; see the notes after them.", "structure": {"cell": {"a": 3.286, "c": 4.872}, "sites": [["In", "2a", 0, 0, 0]], "relaxed_in": "r²SCAN", "starting_structure": "a measured one from the Crystallography Open Database"}, "values": {"replaces": "In", "heat_of_solution_from_its_element_eV": 0.08, "heat_of_solution_at_saturation_eV": 0.96, "change_of_volume_Å3_per_solute_atom": -17.1, "strongest_binding_with_a_neighbouring_vacancy_eV": null}, "ground_state": {"method": "r²SCAN", "program": "dft", "energy_above_hull_meV_per_atom": 0, "magnetic_order": "none"}, "notes_on_the_results": {"notes": ["With a vacancy of In at 3.37 Å, a check fails. Of the 24 atoms over 5.7 Å away, it moves 12 by more than the 0.5 Å that is allowed. The largest such move is In's 1.55 Å, so the supercell may be too small for it, or the crystal unstable. So any figure below for the binding energy is only as calculated, and doesn't count as a value.", "Its heat of solution is 0.08 eV, counted from hcp Hf (space group P6_3/mmc). At saturation the heat is 0.96 eV, with a chemical potential, counted from the element at 0 K, of −0.88 eV for Hf, in equilibrium with solid Hf₂In₅ from the Materials Project. The higher that is, the less dissolves.", "Relaxing moves the nearest atoms: 12 In by 0.10 Å inwards on average. By the cell's stress and the host's bulk modulus, each atom of Hf would shrink the crystal by 17.1 Å³, or 65% of a mean atom's volume. For the fixed cell's strain, 0.02 eV has been taken off its energy there. For so large a misfit, larger cells changed the heats by up to 0.2 eV in our tests. No moment was put on the solute.", "Its binding energy with a vacancy of In at 3.37 Å is 0.33 eV, so they attract. There the Hf moves 0.36 Å away from the empty site. With other neighbours it is 0.03 eV for In at 3.29 Å. Each is counted from the solute and the vacancy in cells of their own, with every cell corrected for its strain."]}, "run_times": {"this_property": ["Choice of a supercell: 3 s on 16 vCPUs (Intel Xeon).", "r²SCAN single point, 3 runs (1 atom, 6,144 k-points): 31 to 36 s each on 4 vCPUs (AMD EPYC), summing to 1.7 min.", "r²SCAN single point, 6 runs (128 k-points): from 45 s to 3.3 min (both of those: 47 atoms) on 16 vCPUs (AMD EPYC), summing to 12 min.", "r²SCAN relaxation in a fixed cell, 8 runs (18 k-points): from 24 s (48 atoms, 4 steps) to 3.0 min (48 atoms, 18 steps) on 16 vCPUs (AMD EPYC), summing to 13 min.", "Together these used 6.7 vCPU-hours.", "Its runs, timed or not, include those on the perfect crystal, but not any shared ones behind its elements' energies and its competing phases."]}}